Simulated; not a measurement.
{"material": "amorphous Si₀.₆Ga₀.₄O₁.₈ on monolayer MoS₂", "family": "amorphous insulators on monolayer channels", "design": {"channel": "MoS2", "host": "Si", "guest": "Ga", "share": 0.4, "nitrogen": 0}, "what": "one cell of amorphous Si₀.₆Ga₀.₄O₁.₈", "formula": "Ga16O72Si24", "method": "Quenched from the melt with the learned potential PET-MAD, which also gave the vibrations, and relaxed with its cell in r²SCAN (our DFT code). The gap with vibrations is from one snapshot, so its difference from the gap at rest is noisy. A gap is at Γ. It passes over one filled level for every 20 anions, and up to as many empty ones that are spread over fewer than ten atoms. The optical permittivity is from r²SCAN in VASP.", "check_against_measurements": {"summary": "This method failed its check, against 20 barriers for holes by photoemission on MoS₂ and WS₂ of one or more layers. A change of insulator was 1.31 eV off (root mean square), where 0.5 was allowed and predicting no change gives 1.28. The values were 1.0 eV off, and the worst, one each of TiO₂ and ZnO, 2.5 eV. Three changes of channel on silica were 0.95 eV off, against 0.57. Six conduction edges by internal photoemission were from 0.4 eV too low to 1.4 eV too high. These figures are from before hydrogen was tethered to the anions in the melt. The channel's gap, which the barrier for electrons subtracts, is unchecked, as are the density, the permittivity and the bonds.", "properties": {}}, "caveats": ["By our own rule, a cell is partly crystallised if its cations' strongest Bragg peak is over half a perfect crystal's. Glassy ones have 0.15 to 0.4 of it, and some lie between.", "The hybrid's gaps of these glasses can miss those of real films by about 2 eV either way. Silica's is 9.9 eV against a measured 8.9 (Afanas'ev and Stesmans, 2000)."], "quench_ps": 13.8, "partly_crystallised": false, "density_g_cm3": 3.027, "optical_permittivity_zz": 2.464, "gap_ev": {"r2scan": 3.824, "hse06": 5.028, "dielectric_dependent_pbe0": 7.388, "dielectric_dependent_pbe0_with_vibrations": 7.252}, "cations": {"Ga": {"anions_around": 4.125, "median_bond_angstrom": 1.868}, "Si": {"anions_around": 4.0, "median_bond_angstrom": 1.615}}, "largest_force_left_ev_angstrom": 0.061, "structure_from_learned_potential": {"lattice_angstrom": [[11.747, 0.0, 0.0], [0.0, 11.747, 0.0], [0.0, 0.0, 11.747]], "sites_fractional": [["Ga", 0.1046, 0.2292, 0.3202], ["O", 0.7772, 0.0655, 0.2654], ["Si", 0.3315, 0.4182, 0.0247], ["O", 0.6186, 0.32, 0.6955], ["Si", 0.9009, 0.0486, 0.641], ["Ga", 0.9851, 0.8741, 0.0809], ["Ga", 0.9763, 0.5366, 0.3371], ["O", 0.0734, 0.5361, 0.2191], ["O", 0.6548, 0.4852, 0.3773], ["O", 0.5008, 0.7172, 0.8933], ["O", 0.4582, 0.5904, 0.3766], ["Si", 0.3219, 0.059, 0.2554], ["Si", 0.4632, 0.1909, 0.0847], ["O", 0.8987, 0.58, 0.6542], ["O", 0.8773, 0.5524, 0.8745], ["O", 0.1467, 0.0053, 0.7799], ["O", 0.9048, 0.6896, 0.3419], ["Si", 0.0896, 0.4252, 0.1407], ["O", 0.3372, 0.9426, 0.1802], ["Ga", 0.2533, 0.7992, 0.1781], ["O", 0.2873, 0.6757, 0.2575], ["O", 0.2611, 0.5167, 0.4263], ["Ga", 0.8057, 0.715, 0.2074], ["Si", 0.3552, 0.3864, 0.7764], ["O", 0.3865, 0.162, 0.1922], ["O", 0.9665, 0.0248, 0.1516], ["O", 0.4479, 0.0739, 0.0011], ["O", 0.0512, 0.3112, 0.2074], ["O", 0.403, 0.9203, 0.5578], ["O", 0.8616, 0.4378, 0.3158], ["Si", 0.9183, 0.791, 0.4355], ["Si", 0.3254, 0.6291, 0.3801], ["O", 0.5544, 0.1478, 0.8173], ["O", 0.3063, 0.7355, 0.4663], ["O", 0.8263, 0.9654, 0.7345], ["Si", 0.0123, 0.613, 0.5816], ["Ga", 0.773, 0.0006, 0.8911], ["O", 0.0049, 0.1179, 0.369], ["Si", 0.9257, 0.2037, 0.8323], ["O", 0.5931, 0.8781, 0.6662], ["O", 0.686, 0.3399, 0.964], ["O", 0.1857, 0.0929, 0.2614], ["Si", 0.1479, 0.9871, 0.6445], ["Ga", 0.7488, 0.8398, 0.6685], ["O", 0.9967, 0.7442, 0.5353], ["O", 0.7757, 0.7291, 0.7665], ["Ga", 0.3288, 0.9461, 0.9992], ["Si", 0.1845, 0.5502, 0.757], ["Si", 0.8345, 0.0748, 0.1403], ["Si", 0.5324, 0.9594, 0.5619], ["O", 0.7125, 0.8099, 0.2907], ["Ga", 0.0608, 0.9922, 0.2758], ["O", 0.214, 0.0907, 0.5885], ["O", 0.8898, 0.7605, 0.093], ["Si", 0.6726, 0.8077, 0.4181], ["Si", 0.5718, 0.5661, 0.4467], ["Ga", 0.8617, 0.0578, 0.3913], ["O", 0.3857, 0.7396, 0.6764], ["Si", 0.5179, 0.0331, 0.8831], ["O", 0.6884, 0.3672, 0.191], ["O", 0.7925, 0.9883, 0.0414], ["O", 0.3642, 0.0583, 0.3843], ["O", 0.415, 0.9464, 0.8437], ["O", 0.5495, 0.5036, 0.5691], ["O", 0.3752, 0.2563, 0.7485], ["O", 0.2651, 0.4484, 0.6818], ["O", 0.6236, 0.6924, 0.4738], ["O", 0.3026, 0.7916, 0.0257], ["O", 0.7359, 0.5825, 0.1895], ["O", 0.389, 0.5398, 0.0386], ["O", 0.0275, 0.5241, 0.4809], ["O", 0.8151, 0.0656, 0.5361], ["O", 0.2002, 0.8644, 0.6134], ["O", 0.5419, 0.0921, 0.5856], ["Si", 0.9745, 0.4561, 0.8962], ["O", 0.6007, 0.9199, 0.4491], ["O", 0.9397, 0.1666, 0.7], ["Si", 0.0975, 0.0217, 0.9061], ["Si", 0.3216, 0.8099, 0.5794], ["O", 0.1081, 0.8617, 0.1929], ["O", 0.1267, 0.6226, 0.6566], ["O", 0.6963, 0.5226, 0.7426], ["O", 0.2222, 0.4039, 0.1055], ["O", 0.0155, 0.9156, 0.9363], ["O", 0.5984, 0.1876, 0.1012], ["O", 0.819, 0.2055, 0.0959], ["O", 0.2014, 0.2753, 0.4338], ["O", 0.9488, 0.911, 0.375], ["O", 0.4224, 0.3121, 0.0384], ["O", 0.0172, 0.1378, 0.909], ["Ga", 0.3016, 0.1571, 0.4841], ["Si", 0.586, 0.4602, 0.6939], ["O", 0.793, 0.1578, 0.8559], ["O", 0.0138, 0.9812, 0.604], ["O", 0.9201, 0.3373, 0.848], ["O", 0.6272, 0.9524, 0.8876], ["Ga", 0.6654, 0.2573, 0.8388], ["O", 0.2036, 0.0335, 0.9916], ["Ga", 0.2817, 0.3939, 0.5099], ["Ga", 0.49, 0.2188, 0.6527], ["Si", 0.8127, 0.597, 0.7609], ["Ga", 0.3681, 0.6608, 0.9456], ["O", 0.0112, 0.4404, 0.0261], ["O", 0.3962, 0.2809, 0.5287], ["O", 0.4726, 0.4622, 0.7732], ["O", 0.7918, 0.8203, 0.5053], ["Ga", 0.4806, 0.8077, 0.7762], ["O", 0.0825, 0.4798, 0.8157], ["O", 0.2567, 0.6242, 0.8417], ["Si", 0.7388, 0.4705, 0.267], ["Si", 0.702, 0.2806, 0.0881], ["O", 0.2882, 0.3989, 0.8938]]}, "structure_after_r2scan": {"lattice_angstrom": [[11.895, 0.156, 0.07], [0.156, 11.55, -0.019], [0.07, -0.019, 11.746]], "sites_fractional": [["Ga", 0.104, 0.2319, 0.3207], ["O", 0.7833, 0.0689, 0.2627], ["Si", 0.3296, 0.4162, 0.0249], ["O", 0.6166, 0.3203, 0.6951], ["Si", 0.898, 0.0501, 0.6398], ["Ga", 0.9929, 0.8674, 0.0832], ["Ga", 0.9749, 0.5352, 0.3393], ["O", 0.0766, 0.5362, 0.2254], ["O", 0.6591, 0.4748, 0.3812], ["O", 0.4982, 0.7083, 0.8842], ["O", 0.4618, 0.5798, 0.3746], ["Si", 0.3215, 0.0584, 0.2582], ["Si", 0.4659, 0.1878, 0.0903], ["O", 0.8936, 0.5731, 0.6551], ["O", 0.8742, 0.5522, 0.876], ["O", 0.1481, 0.9978, 0.7763], ["O", 0.9004, 0.6878, 0.3436], ["Si", 0.0895, 0.4264, 0.1414], ["O", 0.3374, 0.9412, 0.1809], ["Ga", 0.2586, 0.7974, 0.1769], ["O", 0.2933, 0.6719, 0.2564], ["O", 0.263, 0.5374, 0.4441], ["Ga", 0.8054, 0.7158, 0.2069], ["Si", 0.3544, 0.387, 0.7753], ["O", 0.3933, 0.1598, 0.201], ["O", 0.9711, 0.0236, 0.15], ["O", 0.4503, 0.0699, 0.0071], ["O", 0.0505, 0.3097, 0.2043], ["O", 0.4023, 0.9392, 0.575], ["O", 0.8639, 0.4371, 0.3111], ["Si", 0.9131, 0.7914, 0.4358], ["Si", 0.3348, 0.6354, 0.3806], ["O", 0.5542, 0.1458, 0.8229], ["O", 0.3337, 0.7564, 0.4527], ["O", 0.8238, 0.966, 0.7321], ["Si", 0.0059, 0.6092, 0.584], ["Ga", 0.7711, 0.9986, 0.891], ["O", 0.0071, 0.1195, 0.3693], ["Si", 0.9223, 0.1995, 0.835], ["O", 0.5928, 0.8792, 0.6654], ["O", 0.6789, 0.3407, 0.9631], ["O", 0.1868, 0.0962, 0.2578], ["Si", 0.1431, 0.9882, 0.6402], ["Ga", 0.7471, 0.8417, 0.6667], ["O", 0.9862, 0.7423, 0.5382], ["O", 0.772, 0.7301, 0.766], ["Ga", 0.3303, 0.9476, 0.9989], ["Si", 0.1792, 0.5514, 0.7586], ["Si", 0.8397, 0.0732, 0.1367], ["Si", 0.5331, 0.9649, 0.5642], ["O", 0.7139, 0.8174, 0.2884], ["Ga", 0.0641, 0.9931, 0.2748], ["O", 0.1989, 0.0997, 0.5864], ["O", 0.8987, 0.7543, 0.0979], ["Si", 0.6703, 0.809, 0.4145], ["Si", 0.5744, 0.5616, 0.4456], ["Ga", 0.8652, 0.0607, 0.3891], ["O", 0.3853, 0.7423, 0.6697], ["Si", 0.5203, 0.0298, 0.8874], ["O", 0.6908, 0.3662, 0.19], ["O", 0.8034, 0.983, 0.0382], ["O", 0.355, 0.054, 0.3892], ["O", 0.419, 0.9455, 0.8461], ["O", 0.5515, 0.5071, 0.5717], ["O", 0.3789, 0.2552, 0.7443], ["O", 0.2621, 0.4488, 0.6832], ["O", 0.6252, 0.6896, 0.4654], ["O", 0.3046, 0.7914, 0.0236], ["O", 0.73, 0.5858, 0.1955], ["O", 0.3849, 0.539, 0.0368], ["O", 0.0258, 0.5187, 0.4828], ["O", 0.8163, 0.0702, 0.5339], ["O", 0.201, 0.8675, 0.597], ["O", 0.5547, 0.0983, 0.583], ["Si", 0.9742, 0.4567, 0.8999], ["O", 0.5901, 0.9183, 0.4469], ["O", 0.9351, 0.1686, 0.7006], ["Si", 0.1018, 0.013, 0.9046], ["Si", 0.3281, 0.8212, 0.5739], ["O", 0.1132, 0.8583, 0.1964], ["O", 0.1167, 0.6226, 0.6599], ["O", 0.6934, 0.5217, 0.7472], ["O", 0.2204, 0.4027, 0.1046], ["O", 0.0362, 0.8984, 0.9402], ["O", 0.6, 0.1853, 0.1025], ["O", 0.8187, 0.2042, 0.0885], ["O", 0.1993, 0.2847, 0.4308], ["O", 0.9476, 0.9104, 0.3745], ["O", 0.4212, 0.3091, 0.0423], ["O", 0.009, 0.1226, 0.9078], ["Ga", 0.2938, 0.1603, 0.4865], ["Si", 0.5843, 0.4631, 0.6968], ["O", 0.7902, 0.1575, 0.8564], ["O", 0.0106, 0.9789, 0.6046], ["O", 0.9238, 0.3343, 0.8576], ["O", 0.6298, 0.9469, 0.8938], ["Ga", 0.6605, 0.2557, 0.8384], ["O", 0.2069, 0.0386, 0.9856], ["Ga", 0.2774, 0.4013, 0.5101], ["Ga", 0.4911, 0.2254, 0.6432], ["Si", 0.8087, 0.5949, 0.7629], ["Ga", 0.3662, 0.6589, 0.9401], ["O", 0.0104, 0.4488, 0.0301], ["O", 0.391, 0.2834, 0.525], ["O", 0.4683, 0.4647, 0.7722], ["O", 0.7856, 0.8229, 0.5032], ["Ga", 0.4787, 0.8058, 0.7714], ["O", 0.0819, 0.4787, 0.82], ["O", 0.2527, 0.6263, 0.8396], ["Si", 0.7401, 0.4686, 0.2674], ["Si", 0.7003, 0.2794, 0.0855], ["O", 0.2893, 0.3954, 0.8942]]}, "run_times": ["r²SCAN and HSE06 on the channel in our DFT code, 2 runs (3 to 12 atoms): 8 to 30 s each on 16 vCPUs (AMD EPYC, Intel Xeon).", "melt, quench and vibrations of the glass with PET-MAD, 6 runs (112 atoms): 2,393 to 4,398 s each on 4 vCPUs (AMD EPYC).", "r²SCAN relaxation of the glass in our DFT code, 6 runs (112 atoms): 117 to 2,294 s each on 16 vCPUs (AMD EPYC, Intel Xeon).", "levels of the glass in our DFT code, once with HSE06 and twice with dielectric-dependent PBE0, 6 runs (112 atoms): 257 to 358 s each on 16 vCPUs (AMD EPYC).", "melt and quench of the film with PET-MAD, 16 runs (138 atoms): 972 to 2,376 s each on 4 vCPUs (AMD EPYC, Intel Xeon).", "relaxation of the sheet on the film with PET-MAD and D3, 16 runs (174 atoms): 334 to 1,632 s each on 4 vCPUs (AMD EPYC, Intel Xeon).", "r²SCAN+rVV10 relaxation of the stack in our DFT code, 16 runs (174 atoms): 50 to 188 s each on 16 vCPUs (AMD EPYC, Intel Xeon)."]}